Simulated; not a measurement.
{"formula": "C14H18N3OP", "space_group": "Cmc2_1", "property": "spin–orbit splittings at the band edges", "method": {"name": "r²SCAN with spin–orbit coupling", "program": "dft", "known_error": "In our tests on 11 semiconductors with no atom heavier than tellurium, r²SCAN's split-off energies were typically 5% under the measured ones (in Carrier and Wei, arXiv:cond-mat/0403409), while its gaps are usually too narrow, and its spin splittings have had only one test against measurement (Sakano et al., arXiv:1205.3005)."}, "notes": ["The bands, and so the gap, were made self-consistent with spin–orbit coupling, with no atom moved.", "Coordinates of k are in the reciprocal axes of the conventional cell.", "The remaining notes are on the crystal's structure and ground state.", "In a crystal of molecules, the gap in r²SCAN+rVV10 was typically 35 to 45% narrower than by G₀W₀ in our tests."], "values": {"r²SCAN_gap_without_the_coupling_eV": 3.54, "r²SCAN_gap_with_the_coupling_eV": 3.54, "valence_top_at": "near k = (0, 0.5, 0)", "conduction_bottom_at": "zone-boundary point k = (1, 0, 0)", "valence_spin_splitting_meV": 0, "conduction_spin_splitting_meV": 0, "conduction_spin_splitting_coefficient_α_eV_Å": "under 0.05"}, "structure": {"cell": {"a": 15.284, "b": 10.666, "c": 8.041}, "sites": [["C", "4a", 0, 0.1215, 0], ["C", "4a", 0, 0.2242, 0.273], ["C", "8b", 0.1565, 0.163, 0.6232], ["C", "8b", 0.1688, 0.4155, 0.0999], ["C", "8b", 0.1853, 0.0575, 0.7094], ["C", "8b", 0.1973, 0.3088, 0.0144], ["C", "8b", 0.2159, 0.2288, 0.5255], ["C", "8b", 0.2286, 0.4821, 0.1972], ["H", "4a", 0, 0.142, 0.8674], ["H", "4a", 0, 0.316, 0.3331], ["H", "8b", 0.0583, 0.0661, 0.03], ["H", "8b", 0.0584, 0.1736, 0.3143], ["H", "8b", 0.0672, 0.47, 0.671], ["H", "8b", 0.0894, 0.1949, 0.634], ["H", "8b", 0.141, 0.0049, 0.7882], ["H", "8b", 0.153, 0.2566, 0.9354], ["H", "8b", 0.1953, 0.3111, 0.4564], ["H", "8b", 0.2073, 0.4348, 0.7629], ["P", "4a", 0, 0.378, 0.0102], ["O", "4a", 0, 0.3668, 0.8254], ["N", "4a", 0, 0.2379, 0.0933], ["N", "8b", 0.0826, 0.4598, 0.0896]], "relaxed_in": "r²SCAN+rVV10", "starting_structure": "a measured one from the Crystallography Open Database"}, "ground_state": {"method": "r²SCAN+rVV10", "program": "dft", "energy_above_hull_meV_per_atom": 137, "magnetic_order": "none"}, "notes_on_the_results": {"notes": ["Without the coupling, neither edge is a threefold level that lies clear of the other bands, so no split-off energy is given.", "Spins at the valence edge: the band's two branches lie within 1 meV of each other. The edge is a valley away from the k-points at which time reversal makes them meet, so it has no linear coefficient.", "Spins at the conduction edge: the band's two branches lie within 1 meV of each other. Near the zone-boundary point k = (1, 0, 0) they have no splitting that is linear in k, or one with a coefficient under 0.05 eV Å."]}, "run_times": {"this_property": ["r²SCAN single point, 2 runs (74 atoms): 19 s (16 k-points) and 29 s (72 k-points) on 16 vCPUs (Intel Xeon).", "r²SCAN single point with band energies, 3 runs (74 atoms, 16 k-points): from 14 s (bands at 10 k-points) to 32 s (bands at 32 k-points) on 16 vCPUs, summing to 78 s.", "r²SCAN+SOC single point with band energies (74 atoms, 16 k-points, with a search for the band edges over many further k-points): 3.2 min on 16 vCPUs (Intel Xeon).", "Together these used 84 vCPU-minutes."]}}